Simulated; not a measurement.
{"formula": "Mg3HfCu8", "space_group": "P3m1", "property": "optical response and colour of a metal", "method": {"name": "r²SCAN", "program": "dft", "known_error": "In our tests on 21 metals, its reflectance near 633 nm missed the measured one by 4 percentage points in the median, but by 19 to 28 in copper, TiN and AuAl₂, and in an earlier test by 38 in VN."}, "notes": ["The spectrum is that of independent particles, without local fields or spin–orbit coupling. The free electrons' damping isn't calculated, but taken as 0.1 eV. The transitions between bands are smeared by 0.1 eV, and their lifetimes, which would smooth peaks and dips, are left out.", "A reflectance is a flat surface's at normal incidence, and the colour is that of its mirror reflection in daylight. They and ε are means over polarisations. The film is free-standing and has that mean ε, and the sunlight is AM1.5G. The sphere is far smaller than the wavelength, and a value for a range is a mean over photon energy.", "r²SCAN puts the filled d bands of Cu too high, so any transitions from them begin too low, in a true metal by some tenths of an eV.", "The lowest plasmon is taken as the first energy at which ε₁ rises through zero with an ε₂ under 2, or under 5 if that zero is sharp. The strongest peak of energy loss can lie far higher. Over 8 eV ε₁ often grazes zero, so the plasmon can be many eV wide, and another zero could have counted. Its energy hasn't been tested against measurement."], "structure": {"cell": {"a": 4.936, "c": 7.996}, "sites": [["Mg", "1a", 0, 0, 0], ["Mg", "1a", 0, 0, 0.3718], ["Mg", "1b", "1/3", "2/3", 0.4831], ["Hf", "1b", "1/3", "2/3", 0.865], ["Cu", "1c", "2/3", "1/3", 0.4327], ["Cu", "1c", "2/3", "1/3", 0.9306], ["Cu", "3d", 0.4981, 0.5019, 0.1783], ["Cu", "3d", 0.8361, 0.1639, 0.6822]], "relaxed_in": "r²SCAN", "starting_structure": "a calculated one from the Alexandria database"}, "values": {"unscreened_plasma_energy_of_free_electrons_eV": 4.04, "least_unscreened_plasma_energy_over_polarisations_eV": 3.33, "polarisation_of_plasmon_and_onset": "across c", "lowest_plasmon_eV": 12.23, "interband_onset_eV": null, "reflectance_percent": {"450 nm": 63, "550 nm": 69, "633 nm": 69, "650 nm": 70}, "permittivity_at_633_nm": {"ε1": -13, "ε2": 18}, "interband_ε2": {"0.5 eV": 154, "0.75 eV": 83, "1 eV": 60, "1.25 eV": 37, "1.5 eV": 21, "2 eV": 17, "3 eV": 8.6, "5 eV": 6.2}, "plasmonic_quality_−ε1/ε2_at_633_nm": 0.73, "colour_CIELAB": {"L*": 86, "a*": -1, "b*": 4, "C*": 4}, "sunlight_absorbed_by_an_opaque_piece_percent": 28, "daylight_through_a_10_nm_film_percent": 25, "width_of_hyperbolic_range_eV": 0.0, "absorption_of_a_small_sphere_in_water_um2_per_um3": {"400 to 700 nm": 18, "700 to 1350 nm": 3.3}, "mean_interband_ε2_from_800_to_2500_nm": 63}, "ground_state": {"method": "r²SCAN", "program": "dft", "energy_above_hull_meV_per_atom": 4, "magnetic_order": "none"}, "notes_on_the_results": {"notes": ["The free electrons' plasma energy is 4.04 eV (4.4 across c and 3.3 along c). The plasmon is given for light polarised across c, where the crystal conducts best. With the transitions between bands, the lowest plasmon lies at 12.23 eV, where that polarisation's ε₁ rises through zero and ε₂, with the free electrons' part, is 1.3.", "Up to 8 eV, the mean ε₂ of the transitions between bands has a local peak of 7.6 at 4.5 eV. For light polarised across c, the ε₂ of the transitions between bands is already over 1 at 0.3 eV, the lowest energy that is looked at, so no onset is given. A clear window, in which it stays under 1 just above the plasmon, is looked for only where the plasmon lies under 5 eV.", "At 633 nm, depending on the polarisation, it reflects 67% across c and 71% along c, a contrast of 4 points.", "The absorption of a small sphere of it in water has no strong, clear peak between 0.5 and 5 eV, but rises to 86 μm² per μm³ by 5 eV. The sphere's plasmon needs ε₁ near −3.5 and a small ε₂.", "From 0.3 eV, the lowest energy that is looked at, to 0.43 eV, ε₁ is negative for one polarisation and positive for another. But to count as hyperbolic it has to be larger in size than ε₂ in both, and no such range is 0.05 eV wide. Within that stretch it comes nearest at 0.30 eV, where ε is −159 + 254i across c and 70 + 264i along c."]}, "run_times": {"this_property": ["r²SCAN single point with independent-particle optics (12 atoms, 450 k-points, 163 bands, k·p interpolation between the k-points): 1.8 min on 4 vCPUs (AMD EPYC)."]}}